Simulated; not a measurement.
{"formula": "Cu5AgAu4", "space_group": "Pmmm", "property": "Mössbauer parameters", "of": {"nucleus": "197Au"}, "method": {"name": "r²SCAN", "program": "dft", "known_error": "Those of linear gold(I) were 11 to 38% too small, and those of square-planar gold(III) up to 1.9 mm/s off, most of all where the measured one is near zero."}, "notes": ["Spin–orbit coupling is left out, which can move the gradients at and beside Au. In our tests it moved some heavy elements' by next to nothing, and Bi's in Bi₂Se₃ by over half."], "caution": "Some of these results are doubtful; see the notes after them.", "structure": {"cell": {"a": 2.848, "b": 3.557, "c": 14.316}, "sites": [["Cu", "1a", 0, 0, 0], ["Cu", "2q", 0, 0, 0.2003], ["Cu", "2q", 0, 0, 0.3995], ["Ag", "1h", 0.5, 0.5, 0.5], ["Au", "2t", 0.5, 0.5, 0.1002], ["Au", "2t", 0.5, 0.5, 0.3011]], "relaxed_in": "r²SCAN", "starting_structure": "a calculated one from the Alexandria database"}, "values": {"sites": {"Au1": {"isomer_shift_mm_per_s": null, "quadrupole_splitting_mm_per_s": 0.68, "Vzz_1e21_V_per_m2": 6.29, "asymmetry": 0.36, "Vzz_axis": "along b"}, "Au2": {"isomer_shift_mm_per_s": null, "quadrupole_splitting_mm_per_s": 0.69, "Vzz_1e21_V_per_m2": 6.28, "asymmetry": 0.47, "Vzz_axis": "along b"}}}, "ground_state": {"method": "r²SCAN", "program": "dft", "energy_above_hull_meV_per_atom": 32, "magnetic_order": "none"}, "notes_on_the_results": {"notes": ["The parameters are for atoms at rest. Velocities are for the γ ray of 77.3 keV. The splitting has the sign of eQVzz, for the ground level's tabulated quadrupole moment Q of +547 mb (Stone, IAEA, INDC(NDS)-0833, 2021). A site's number counts its element's sites in the structure's order.", "At Au1 the isomer shift comes out as +1.50 mm/s.", "At Au1, a coarser mesh of k-points changes the quadrupole splitting by 0.04 mm/s.", "At Au2 the isomer shift comes out as +1.70 mm/s.", "By Löwdin's projections in the DFT code, Au1's d orbitals hold 9.76 electrons, and dxy + dx²−y² − (dxz + dyz)/2 − dz² is −0.01, with z along the axis of Vzz; Au2's d orbitals hold 9.76 electrons, and dxy + dx²−y² − (dxz + dyz)/2 − dz² is −0.01, with z along the axis of Vzz. These counts move charge from anions to cations, so they compare only between sites with like neighbours, and to about 0.03 electron. A positive imbalance makes Vzz more positive, but uneven p orbitals, which aren't counted, often outweigh it.", "The isomer shift is against a source in Pt, from the density at the nucleus by a straight line that is fitted to the measured shifts of 12 sites. It misses those by nearly a fifth of their range, so the shift isn't given as a value."]}, "run_times": {"this_property": ["r²SCAN single point with electric field gradients (10 atoms, 2,560 k-points): 27 s on 16 vCPUs (Intel Xeon).", "r²SCAN single point with electric field gradients on a coarser k-mesh as a check (10 atoms, 1,248 k-points): 1.9 min on 4 vCPUs (Intel Xeon).", "r²SCAN single point (10 atoms, 630 k-points): 62 s on 4 vCPUs (AMD EPYC).", "Together these used 19 vCPU-minutes."]}}